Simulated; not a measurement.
{"formula": "Mg8RhIn5", "space_group": "I-4", "property": "electric field gradients and quadrupole couplings", "method": {"name": "r²SCAN", "program": "dft", "known_error": "In our tests on 74 crystals, 83 quadrupole couplings of various elements lay typically 10% from the measured ones, and within 25% four times in five, though small ones can be far off."}, "notes": ["The gradients are for atoms at rest. Vzz is the tensor's principal value of largest size. A coupling is the size of eQVzz/h, for the isotope's tabulated quadrupole moment Q (Stone, IAEA, INDC(NDS)-0833, 2021). A site's number counts its element's sites in the structure's order.", "Spin–orbit coupling is left out, which can move the gradients at and beside In. In our tests it moved some heavy elements' by next to nothing, and Bi's in Bi₂Se₃ by over half."], "caution": "Some of these results are doubtful; see the notes after them.", "structure": {"cell": {"a": 8.468, "c": 8.893}, "sites": [["Mg", "8g", 0.0687, 0.1666, 0.2349], ["Mg", "8g", 0.0772, 0.2897, 0.9052], ["Rh", "2a", 0, 0, 0], ["In", "2c", 0, 0.5, 0.25], ["In", "8g", 0.098, 0.2362, 0.563]], "relaxed_in": "r²SCAN", "starting_structure": "a calculated one from the Alexandria database"}, "values": {"sites": {"Mg1": {"Vzz_1e21_V_per_m2": -1.83, "asymmetry": 0.46, "isotope": "25Mg", "quadrupole_coupling_size_MHz": 8.82, "highest_NQR_line_MHz": 2.55}, "Mg2": {"Vzz_1e21_V_per_m2": -1.22, "asymmetry": 0.12, "isotope": "25Mg", "quadrupole_coupling_size_MHz": 5.89, "highest_NQR_line_MHz": 1.76}, "Rh": {"Vzz_1e21_V_per_m2": -1.02, "asymmetry": 0.0}, "In1": {"Vzz_1e21_V_per_m2": 12.7, "asymmetry": 0.0, "Vzz_axis": "along c", "isotope": "115In", "quadrupole_coupling_size_MHz": 237, "highest_NQR_line_MHz": 39.5}, "In2": {"Vzz_1e21_V_per_m2": -8.86, "asymmetry": 0.37, "Vzz_axis": "at 28° to its shortest bond (to Mg)", "isotope": "115In", "quadrupole_coupling_size_MHz": 165, "highest_NQR_line_MHz": 27.2}}}, "ground_state": {"method": "r²SCAN", "program": "dft", "energy_above_hull_meV_per_atom": 93, "magnetic_order": "none"}, "notes_on_the_results": {"notes": ["By Löwdin's projections, In1's p orbital along the axis of Vzz holds 0.72 electrons, and the two across it 0.97 each on average; In2's p orbital along the axis of Vzz holds 1.09 electrons, and the two across it 0.90 each on average. These counts move charge from anions to cations, so they compare only between sites with like neighbours, and to about 0.03 electron. In our tests such counts followed large changes of a gradient, but not always those of about 10%.", "At Mg1, Mg2 and Rh, a coarser mesh of k-points may change the gradient by up to a quarter, or by 0.04 × 10²¹ V/m² where it is small."]}, "run_times": {"this_property": ["r²SCAN single point with electric field gradients, 2 runs (14 atoms): 13 s (288 k-points) and 21 s (576 k-points) on 16 vCPUs.", "r²SCAN single point (14 atoms, 256 k-points): 16 s on 16 vCPUs (AMD EPYC).", "Together these used 13 vCPU-minutes."]}}